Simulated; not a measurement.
{"material": "amorphous Al₅₃Si₂₈Li₁₁Sr₈ oxide", "nominal_atomic_percent": {"Al": 21.29, "Li": 4.42, "O": 59.84, "Si": 11.24, "Sr": 3.21}, "how_its_cells_were_made": "The learned potential PET-MAD-S 1.6 cooled 6 melts of about 101 atoms (starting temperature 3500 to 4200 K) at 96 to 120 K/ps, with its pressure corrected to DFT's, to 45% of their starting temperature, and then to 300 K in a few ps. VASP, in r²SCAN+rVV10 without spin, then relaxed each glass's atoms and volume at 0 K. Springs kept the hot anions from pairing. So fast a quench leaves more disorder than a real glass has, and the composition may really crystallise or unmix.", "cells": 6, "density": {"method": "The volume that VASP's r²SCAN+rVV10 gave after the learned potential's quench.", "known_error": "It was 4% from the measured density (root mean square) in 45 oxide glasses and dense films.", "g_per_cm3": 2.85}, "thermal_conductivity": {"method": "Calculated by the harmonic theory of Allen and Feldman, in r²SCAN+rVV10 without spin, by our plane-wave PAW DFT code. That relaxed each cell's atoms again at its volume, to 0.003 eV/Å, and found its force constants by perturbation theory, at 500 eV and Γ. They were interpolated to 4×4×4 wavevectors, with the long-ranged forces of the Born charges. A mode's diffusivity sums its couplings to the others by the heat flux, and we gave that sum's delta function a Gaussian's standard deviation of 1.4 to 1.5 meV, which is four spacings of the lower half of the modes. The modes have Bose–Einstein statistics, and the structure is frozen at every temperature. Anharmonicity, the long free paths of sound waves, any electrons' heat and a film's interfaces are left out.", "known_error": "It usually reads low, and it failed its check on films. For about 55 bulk oxide glasses at room temperature, it gave a median 0.8 of the measured value, and 0.65 to 1.1 for eight in ten. About a quarter of those were measured as diffusivities, which we multiplied by our own heat capacities. For 19 oxide and nitride films the median was 0.8 too, but that range was 0.5 to 1.6, and it predicted the changes between one laboratory's films no better than assuming none. In–Zn and In–Ga–Zn oxides read 0.45 to 0.75, and no oxide of Hf or Zr could be checked. Other temperatures are nearly unchecked, and the cold values can be much lower still, as Si₃N₄'s was at 100 K.", "numerical_tests": "In tests on three to fourteen oxide cells each, other k-points, a higher cutoff or HSE06 moved the value at 300 K by under 2%. Twice the atoms moved Al₂O₃'s by 2%, and SiO₂'s by −1 ± 8%. VASP's force constants, with our own sum, agreed within 3% in two cells.", "at_300_k_w_per_m_k": 1.03, "its_standard_error_over_the_cells": 0.04, "by_cell_at_300_k_w_per_m_k": {"1": 1.04, "2": 1.08, "3": 0.886, "4": 1.01, "5": 0.972, "6": 1.17}, "thermal_diffusivity_at_300_k_mm2_per_s": 0.482, "by_temperature_w_per_m_k": {"100 K": 0.458, "150 K": 0.674, "200 K": 0.83, "250 K": 0.943, "300 K": 1.03, "400 K": 1.13, "500 K": 1.2, "600 K": 1.24}}, "minimum_thermal_conductivity": {"method": "Cahill and Pohl's formula, for comparison, with the speeds of sound from Voigt's averages of VASP's r²SCAN+rVV10 elastic constants. For those a learned potential proposed how the ions follow a strain.", "known_error": "For about 75 oxides and nitrides, the value at 300 K was a median 1.0 times the measured one, and 0.7 to 1.6 for eight in ten. Such cells' Young's moduli average about a fifth under the measured ones, so the speeds are probably a tenth low.", "longitudinal_and_transverse_speeds_km_per_s": [6.22, 3.51], "at_300_k_w_per_m_k": 1.2, "at_high_temperature_w_per_m_k": 1.4}, "thermodynamics": {"method": "Our harmonic sums over the same r²SCAN+rVV10 modes of our DFT code, at constant volume.", "known_error": "They weren't checked against measurements. They leave out anharmonicity, expansion, the glass transition and the configurational entropy.", "heat_capacity_j_per_g_k": {"100 K": 0.258, "150 K": 0.414, "200 K": 0.548, "250 K": 0.657, "300 K": 0.746, "400 K": 0.873, "500 K": 0.953, "600 K": 1.01}, "vibrational_entropy_at_300_k_j_per_k_and_mole_of_atoms": 14.9, "zero_point_energy_mev_per_atom": 91.5}, "vibrations": {"method": "Our sums over the same harmonic r²SCAN+rVV10 modes and Allen–Feldman diffusivities of our DFT code, with the cells pooled. A participation ratio is 1 where all atoms share a mode's energy equally.", "known_error": "They weren't checked against measurements. In four cells of various glasses, VASP's wavenumbers agreed within about 5 cm⁻¹ (root mean square). So small a cell describes the lowest band poorly, and overstates a localised mode's participation ratio.", "columns": ["per cent of the modes", "their mean diffusivity in mm²/s", "per cent of the conductivity at 300 K", "their mean participation ratio at Γ", "per cent of the infrared intensity at Γ, by the Born charges of every cell"], "by_wavenumber_per_cm": {"0 to 100": [5.2, 0.796, 13.1, 0.21, 0.6], "100 to 200": [12.9, 0.626, 24.9, 0.43, 2.2], "200 to 300": [13.9, 0.566, 22.5, 0.47, 3.8], "300 to 400": [13.7, 0.485, 17.0, 0.46, 7.4], "400 to 500": [11.4, 0.374, 9.6, 0.44, 9.2], "500 to 600": [8.9, 0.306, 5.2, 0.37, 9.5], "600 to 700": [8.3, 0.277, 3.5, 0.33, 10.8], "700 to 800": [7.5, 0.221, 2.0, 0.25, 13.2], "800 to 900": [5.0, 0.152, 0.7, 0.13, 13.6], "900 to 1000": [6.8, 0.17, 0.8, 0.15, 14.6], "1000 to 1100": [4.8, 0.203, 0.5, 0.11, 11.0], "1100 to 1200": [1.6, 0.168, 0.1, 0.06, 3.8], "1200 to 1300": [0.1, 0.105, 0.0, 0.02, 0.3]}}, "dielectric_response": {"method": "Perturbation theory in r²SCAN+rVV10 by our DFT code, on a shifted 2×2×2 mesh, with the ions' part from the harmonic modes at Γ. One soft mode can dominate that part in a cell, so these are medians over every cell.", "known_error": "These weren't themselves checked against measurements. In 356 oxide cells both constants were a median 2% above those of a method in VASP, whose static constant erred by about 25% against measured oxides. That one was 1.6 to 1.8 times too high for five of nine films with much La or Zr, and only 0.4 to 0.6 of the four highest measured constants, those of Nb₂O₅, SrTa₂O₆, LaLuO₃ and a bismuth borate.", "electronic_dielectric_constant": 2.55, "static_dielectric_constant": 7.54, "mean_born_charges_e": {"Al": 2.65, "Li": 1.08, "O": -1.73, "Si": 3.08, "Sr": 2.44}}, "run_times": ["r²SCAN+rVV10 relaxation, perturbation theory with a field and Allen–Feldman sums in our DFT code, 6 runs (99 to 103 atoms): 353 to 557 s each on 16 vCPUs (AMD EPYC, Intel Xeon)."]}